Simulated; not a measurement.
{"material": "amorphous Hf₀.₆Tb₀.₄O₁.₈ on monolayer WSe₂", "family": "amorphous insulators on monolayer channels", "design": {"channel": "WSe2", "host": "Hf", "guest": "Tb", "share": 0.4, "nitrogen": 0}, "what": "one cell of amorphous Hf₀.₆Tb₀.₄O₁.₈", "formula": "Hf21Tb14O63", "method": "Quenched from the melt with the learned potential PET-MAD, which also gave the vibrations, and relaxed with its cell in r²SCAN (our DFT code). The gap with vibrations is from one snapshot, so its difference from the gap at rest is noisy. A gap is at Γ. It passes over one filled level for every 20 anions, and up to as many empty ones that are spread over fewer than ten atoms. The optical permittivity is from r²SCAN in VASP.", "check_against_measurements": {"summary": "This method failed its check, against 20 barriers for holes by photoemission on MoS₂ and WS₂ of one or more layers. A change of insulator was 1.31 eV off (root mean square), where 0.5 was allowed and predicting no change gives 1.28. The values were 1.0 eV off, and the worst, one each of TiO₂ and ZnO, 2.5 eV. Three changes of channel on silica were 0.95 eV off, against 0.57. Six conduction edges by internal photoemission were from 0.4 eV too low to 1.4 eV too high. These figures are from before hydrogen was tethered to the anions in the melt. The channel's gap, which the barrier for electrons subtracts, is unchecked, as are the density, the permittivity and the bonds.", "properties": {}}, "known_limit": "Where our DFT code holds a lanthanide's 4f shell in the core, it uses pslibrary's PAW files with an added f projector. That projector was set by agreement with VASP, so a repeat in VASP isn't wholly independent.", "caveats": ["The learned potential treated Tb as Y. DFT has Tb with its 4f shell in the core, so the edges leave out any 4f levels.", "By our own rule, a cell is partly crystallised if its cations' strongest Bragg peak is over half a perfect crystal's. Glassy ones have 0.15 to 0.4 of it, and some lie between.", "The hybrid's gaps of these glasses can miss those of real films by about 2 eV either way. Silica's is 9.9 eV against a measured 8.9 (Afanas'ev and Stesmans, 2000)."], "quench_ps": 13.8, "partly_crystallised": false, "density_g_cm3": 8.537, "optical_permittivity_zz": 4.008, "gap_ev": {"r2scan": 4.679, "hse06": 5.695, "dielectric_dependent_pbe0": 6.439, "dielectric_dependent_pbe0_with_vibrations": 6.212}, "cations": {"Hf": {"anions_around": 6.095, "median_bond_angstrom": 2.085}, "Tb": {"anions_around": 6.714, "median_bond_angstrom": 2.316}}, "largest_force_left_ev_angstrom": 0.027, "structure_from_learned_potential": {"lattice_angstrom": [[11.07, 0.0, 0.0], [0.0, 11.07, 0.0], [0.0, 0.0, 11.07]], "sites_fractional": [["Hf", 0.1297, 0.7684, 0.7262], ["Hf", 0.0544, 0.8816, 0.4675], ["Hf", 0.0552, 0.4055, 0.2445], ["Tb", 0.0677, 0.9619, 0.9543], ["Tb", 0.8865, 0.2497, 0.9617], ["O", 0.9163, 0.5146, 0.6518], ["O", 0.1805, 0.8994, 0.6116], ["Hf", 0.0673, 0.6757, 0.125], ["O", 0.223, 0.1071, 0.2484], ["O", 0.7259, 0.9268, 0.3717], ["O", 0.2019, 0.3413, 0.3599], ["O", 0.894, 0.6368, 0.121], ["O", 0.619, 0.5817, 0.9818], ["Hf", 0.5116, 0.6732, 0.1276], ["O", 0.4594, 0.5777, 0.2774], ["O", 0.5905, 0.1536, 0.549], ["O", 0.2908, 0.1261, 0.5091], ["O", 0.1796, 0.5998, 0.7434], ["Tb", 0.484, 0.3913, 0.9474], ["O", 0.7722, 0.2132, 0.7887], ["Tb", 0.8007, 0.7625, 0.2479], ["O", 0.9215, 0.3856, 0.1173], ["Hf", 0.8866, 0.6284, 0.5103], ["O", 0.4435, 0.0439, 0.3718], ["Tb", 0.2981, 0.6386, 0.9105], ["O", 0.2535, 0.827, 0.8511], ["Tb", 0.0271, 0.4904, 0.8195], ["Hf", 0.9457, 0.1564, 0.6915], ["O", 0.5007, 0.5648, 0.5117], ["O", 0.3882, 0.5433, 0.0593], ["O", 0.1789, 0.357, 0.1223], ["O", 0.5001, 0.3332, 0.3368], ["O", 0.0912, 0.1865, 0.5905], ["O", 0.6647, 0.3439, 0.0327], ["O", 0.6989, 0.9996, 0.6681], ["Tb", 0.7596, 0.4051, 0.7131], ["Hf", 0.5929, 0.6993, 0.8427], ["O", 0.0171, 0.2911, 0.8023], ["O", 0.3234, 0.2927, 0.8781], ["O", 0.6358, 0.5675, 0.7117], ["Hf", 0.4822, 0.4598, 0.6597], ["O", 0.9583, 0.753, 0.3748], ["O", 0.983, 0.2541, 0.3286], ["O", 0.3849, 0.3235, 0.5913], ["Hf", 0.3798, 0.9588, 0.8836], ["Hf", 0.1432, 0.1756, 0.4054], ["Tb", 0.6966, 0.9636, 0.0277], ["Hf", 0.6004, 0.1306, 0.744], ["O", 0.7177, 0.8187, 0.8792], ["O", 0.0228, 0.0283, 0.3707], ["Hf", 0.824, 0.3288, 0.4054], ["O", 0.8428, 0.4581, 0.8998], ["O", 0.6703, 0.598, 0.1991], ["O", 0.4611, 0.7707, 0.9565], ["O", 0.1399, 0.8443, 0.12], ["O", 0.4141, 0.0534, 0.7146], ["Tb", 0.2608, 0.1973, 0.7143], ["Tb", 0.3622, 0.9355, 0.536], ["O", 0.0344, 0.1319, 0.0549], ["O", 0.2182, 0.0654, 0.8633], ["O", 0.1425, 0.5685, 0.2406], ["O", 0.8736, 0.912, 0.1247], ["O", 0.9283, 0.4837, 0.3883], ["O", 0.1148, 0.5947, 0.9784], ["Hf", 0.5536, 0.9239, 0.2927], ["Tb", 0.8474, 0.8702, 0.7348], ["Hf", 0.4479, 0.2104, 0.4587], ["O", 0.837, 0.2231, 0.5582], ["O", 0.4145, 0.8226, 0.2149], ["O", 0.5683, 0.3262, 0.7566], ["O", 0.5013, 0.7805, 0.7009], ["O", 0.697, 0.4168, 0.5067], ["O", 0.9998, 0.7494, 0.5983], ["O", 0.7477, 0.1678, 0.3389], ["O", 0.7679, 0.7407, 0.6123], ["O", 0.4433, 0.2825, 0.113], ["O", 0.9147, 0.9912, 0.5772], ["Hf", 0.5968, 0.7147, 0.5601], ["Hf", 0.6209, 0.2347, 0.1765], ["Hf", 0.6077, 0.5069, 0.3568], ["Tb", 0.2485, 0.1948, 0.0404], ["O", 0.7187, 0.3861, 0.2585], ["O", 0.7188, 0.6474, 0.4163], ["O", 0.5774, 0.0576, 0.1712], ["O", 0.5568, 0.0416, 0.8969], ["O", 0.771, 0.1458, 0.0855], ["O", 0.513, 0.8319, 0.4548], ["Hf", 0.753, 0.0563, 0.4978], ["Hf", 0.2679, 0.9333, 0.216], ["O", 0.22, 0.8768, 0.3851], ["Hf", 0.7716, 0.4927, 0.0766], ["O", 0.422, 0.534, 0.8064], ["Tb", 0.915, 0.0841, 0.2127], ["Tb", 0.3377, 0.4279, 0.2269], ["O", 0.9328, 0.0392, 0.8307], ["O", 0.3332, 0.0033, 0.0516], ["O", 0.6341, 0.8213, 0.1536], ["O", 0.003, 0.803, 0.8448]]}, "structure_after_r2scan": {"lattice_angstrom": [[11.163, 0.008, 0.039], [0.008, 10.96, -0.249], [0.039, -0.249, 11.104]], "sites_fractional": [["Hf", 0.1336, 0.7616, 0.7171], ["Hf", 0.0549, 0.8832, 0.4646], ["Hf", 0.0502, 0.4086, 0.2453], ["Tb", 0.0877, 0.9586, 0.9469], ["Tb", 0.8901, 0.2395, 0.961], ["O", 0.9136, 0.5197, 0.6529], ["O", 0.1793, 0.8982, 0.6095], ["Hf", 0.0615, 0.6839, 0.1348], ["O", 0.2217, 0.115, 0.2485], ["O", 0.7194, 0.9206, 0.3773], ["O", 0.1946, 0.3521, 0.3629], ["O", 0.8921, 0.6333, 0.1212], ["O", 0.6163, 0.5811, 0.9818], ["Hf", 0.5099, 0.6688, 0.1303], ["O", 0.4599, 0.5774, 0.2802], ["O", 0.5897, 0.1453, 0.5438], ["O", 0.2905, 0.1319, 0.5074], ["O", 0.1814, 0.5937, 0.7445], ["Tb", 0.4859, 0.3949, 0.9459], ["O", 0.7735, 0.207, 0.7893], ["Tb", 0.7945, 0.7569, 0.2536], ["O", 0.9167, 0.3818, 0.1175], ["Hf", 0.8852, 0.6285, 0.5118], ["O", 0.4285, 0.0384, 0.3617], ["Tb", 0.2948, 0.6411, 0.9134], ["O", 0.2528, 0.8288, 0.8445], ["Tb", 0.0225, 0.4964, 0.8238], ["Hf", 0.9497, 0.1563, 0.6899], ["O", 0.501, 0.5699, 0.5149], ["O", 0.3843, 0.5445, 0.0606], ["O", 0.1752, 0.3593, 0.1238], ["O", 0.4965, 0.3274, 0.3346], ["O", 0.0924, 0.1905, 0.5905], ["O", 0.6633, 0.3413, 0.032], ["O", 0.7, 0.996, 0.6665], ["Tb", 0.7627, 0.3985, 0.7117], ["Hf", 0.5905, 0.6972, 0.8447], ["O", 0.0176, 0.2949, 0.8029], ["O", 0.321, 0.3037, 0.8787], ["O", 0.6424, 0.5697, 0.7105], ["Hf", 0.4919, 0.4623, 0.6574], ["O", 0.9587, 0.7533, 0.3703], ["O", 0.983, 0.2566, 0.3287], ["O", 0.3915, 0.3252, 0.5899], ["Hf", 0.3863, 0.9566, 0.8769], ["Hf", 0.1418, 0.1838, 0.4062], ["Tb", 0.6957, 0.9575, 0.0328], ["Hf", 0.6005, 0.127, 0.744], ["O", 0.7194, 0.816, 0.8773], ["O", 0.0248, 0.0312, 0.3731], ["Hf", 0.8212, 0.3255, 0.4079], ["O", 0.8393, 0.4581, 0.8992], ["O", 0.6673, 0.59, 0.1998], ["O", 0.4591, 0.7736, 0.9579], ["O", 0.1412, 0.85, 0.122], ["O", 0.4175, 0.0542, 0.7113], ["Tb", 0.2629, 0.2027, 0.7133], ["Tb", 0.3559, 0.9384, 0.531], ["O", 0.0383, 0.1274, 0.0537], ["O", 0.2289, 0.0703, 0.8589], ["O", 0.1351, 0.5746, 0.2438], ["O", 0.8667, 0.9037, 0.1323], ["O", 0.9217, 0.4839, 0.3876], ["O", 0.1121, 0.6015, 0.9856], ["Hf", 0.5513, 0.9217, 0.2946], ["Tb", 0.8517, 0.8712, 0.738], ["Hf", 0.45, 0.2077, 0.4564], ["O", 0.8391, 0.2304, 0.5645], ["O", 0.4136, 0.8206, 0.2143], ["O", 0.5707, 0.3253, 0.7558], ["O", 0.504, 0.7868, 0.7084], ["O", 0.6878, 0.4116, 0.509], ["O", 0.0026, 0.7487, 0.5927], ["O", 0.759, 0.1584, 0.345], ["O", 0.7691, 0.746, 0.6089], ["O", 0.4414, 0.2836, 0.1089], ["O", 0.916, 0.9911, 0.5764], ["Hf", 0.5973, 0.7229, 0.5625], ["Hf", 0.6169, 0.2363, 0.1717], ["Hf", 0.605, 0.5043, 0.3584], ["Tb", 0.2527, 0.1977, 0.0365], ["O", 0.715, 0.3757, 0.2645], ["O", 0.7167, 0.6424, 0.4187], ["O", 0.578, 0.0568, 0.1785], ["O", 0.5574, 0.0431, 0.897], ["O", 0.7708, 0.142, 0.0868], ["O", 0.5123, 0.8336, 0.4561], ["Hf", 0.7558, 0.0541, 0.4986], ["Hf", 0.2727, 0.9407, 0.2164], ["O", 0.2179, 0.879, 0.38], ["Hf", 0.7727, 0.4907, 0.0722], ["O", 0.4299, 0.5425, 0.8051], ["Tb", 0.9202, 0.0811, 0.2109], ["Tb", 0.3324, 0.4295, 0.231], ["O", 0.9456, 0.0424, 0.8292], ["O", 0.3292, 0.999, 0.0463], ["O", 0.6318, 0.8162, 0.1556], ["O", 0.0093, 0.7976, 0.8379]]}, "run_times": ["r²SCAN and HSE06 on the channel in our DFT code, 2 runs (3 to 12 atoms): 24 to 45 s each on 16 vCPUs (AMD EPYC, Intel Xeon).", "melt, quench and vibrations of the glass with PET-MAD, 6 runs (98 atoms): 1,477 to 5,778 s each on 4 vCPUs (AMD EPYC).", "r²SCAN relaxation of the glass in our DFT code, 6 runs (98 atoms): 142 to 826 s each on 16 vCPUs (AMD EPYC, Intel Xeon).", "levels of the glass in our DFT code, once with HSE06 and twice with dielectric-dependent PBE0, 6 runs (98 atoms): 425 to 675 s each on 16 vCPUs (AMD EPYC).", "melt and quench of the film with PET-MAD, 16 runs (124 atoms): 1,790 to 3,581 s each on 4 vCPUs (AMD EPYC).", "relaxation of the sheet on the film with PET-MAD and D3, 16 runs (160 atoms): 363 to 1,003 s each on 4 vCPUs (AMD EPYC).", "r²SCAN+rVV10 relaxation of the stack in our DFT code, 16 runs (160 atoms): 100 to 178 s each on 16 vCPUs (AMD EPYC, Intel Xeon)."]}